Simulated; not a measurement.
{"formula": "SrCaSn", "space_group": "Pnma", "property": "Raman spectrum", "method": {"name": "harmonic modes at Γ, from force constants, Born charges and Raman tensors by perturbation theory in r²SCAN, with Placzek's formula for a powder's areas at 532 nm and 300 K, off resonance", "program": "The DFT code, with our own scripts for the modes, their symmetries and their areas", "known_error": "In our tests on 40 insulators, half of 110 measured Raman lines were met within 1.4%, and nine in ten within 7%."}, "notes": ["Strongest means of largest area. Widths aren't calculated, and a narrow line may stand taller.", "The values leave out spin–orbit coupling."], "caution": "Some of these results are doubtful; see the notes after them.", "values": {"lines_allowed_by_symmetry": 18, "strongest_line_cm-1": null, "strongest_line_percent_of_area": null, "strongest_line_efficiency_1e-9_per_cm_per_sr": null, "total_efficiency_1e-9_per_cm_per_sr": null, "lines": [{"frequency_cm-1": 64, "symmetry": "Ag", "area_percent_of_strongest": null, "kinetic_energy_and_motion": "Sn 59%, Sr 33%"}, {"frequency_cm-1": 77, "symmetry": "B3g", "area_percent_of_strongest": null, "kinetic_energy_and_motion": "Sn 75%, Sr 17%"}, {"frequency_cm-1": 78, "symmetry": "B1g", "area_percent_of_strongest": null, "kinetic_energy_and_motion": "Sr 68%, Sn 22%"}, {"frequency_cm-1": 79, "symmetry": "Ag", "area_percent_of_strongest": null, "kinetic_energy_and_motion": "Sr 62%, Sn 37%"}, {"frequency_cm-1": 86, "symmetry": "B1g", "area_percent_of_strongest": null, "kinetic_energy_and_motion": "Sn 71%, Sr 28%"}, {"frequency_cm-1": 87, "symmetry": "Ag", "area_percent_of_strongest": null, "kinetic_energy_and_motion": "Sr 57%, Sn 30%"}, {"frequency_cm-1": 87, "symmetry": "B3g", "area_percent_of_strongest": null, "kinetic_energy_and_motion": "Sr 83%, Sn 16%"}, {"frequency_cm-1": 89, "symmetry": "B2g", "area_percent_of_strongest": null, "kinetic_energy_and_motion": "Sr 87%"}, {"frequency_cm-1": 94, "symmetry": "B2g", "area_percent_of_strongest": null, "kinetic_energy_and_motion": "Sn 83%"}, {"frequency_cm-1": 95, "symmetry": "Ag", "area_percent_of_strongest": null, "kinetic_energy_and_motion": "Sn 58%, Sr 34%"}, {"frequency_cm-1": 99, "symmetry": "B2g", "area_percent_of_strongest": null, "kinetic_energy_and_motion": "Sn 50%, Sr 49%"}, {"frequency_cm-1": 117, "symmetry": "B2g", "area_percent_of_strongest": null, "kinetic_energy_and_motion": "Sn 59%, Sr 38%"}, {"frequency_cm-1": 153, "symmetry": "B2g", "area_percent_of_strongest": null, "kinetic_energy_and_motion": "Ca 97%"}, {"frequency_cm-1": 163, "symmetry": "Ag", "area_percent_of_strongest": null, "kinetic_energy_and_motion": "Ca 83%"}, {"frequency_cm-1": 176, "symmetry": "Ag", "area_percent_of_strongest": null, "kinetic_energy_and_motion": "Ca 87%"}, {"frequency_cm-1": 182, "symmetry": "B3g", "area_percent_of_strongest": null, "kinetic_energy_and_motion": "Ca 91%"}, {"frequency_cm-1": 189, "symmetry": "B1g", "area_percent_of_strongest": null, "kinetic_energy_and_motion": "Ca 89%"}, {"frequency_cm-1": 189, "symmetry": "B2g", "area_percent_of_strongest": null, "kinetic_energy_and_motion": "Ca 87%"}], "optical_modes_by_where_symmetry_allows_them": {"Raman": "6Ag + 3B1g + 6B2g + 3B3g", "infrared": "5B1u + 2B2u + 5B3u", "neither Raman nor infrared": "3Au"}, "mean_electronic_permittivity": 13.09}, "structure": {"cell": {"a": 8.455, "b": 5.17, "c": 9.609}, "sites": [["Sr", "4c", 0.0211, 0.25, 0.1821], ["Ca", "4c", 0.1488, 0.25, 0.5714], ["Sn", "4c", 0.2652, 0.25, 0.8916]], "relaxed_in": "r²SCAN", "starting_structure": "a measured one from the Crystallography Open Database"}, "ground_state": {"method": "r²SCAN", "program": "dft", "energy_above_hull_meV_per_atom": 0, "magnetic_order": "none"}, "notes_on_the_results": {"notes": ["In r²SCAN the least direct gap is only 0.60 eV, under our limit of 0.7 eV, below which a response of third order depends strongly on the gap, and may not be converged. So the lines' areas are unsettled, and nothing that rests on them counts as a value.", "By the unsettled areas, the line of largest area, at 95 cm⁻¹ and of symmetry Ag, has an efficiency of 2241 × 10⁻⁹ per cm and steradian, and 18% of the area of all the lines. Together, they have 12495 × 10⁻⁹ per cm and steradian.", "The line at 176 cm⁻¹ is 96% as strong as the strongest, so a small error could make them change places.", "A spectrum might not resolve the strongest and the line at 94.5 cm⁻¹. As one line, they would have an efficiency of 2815 × 10⁻⁹ per cm and steradian, but only vibrations that symmetry makes equal count as one line here.", "With a least direct gap of only 0.60 eV in r²SCAN, the Raman strengths are rough, and in our test a gap of 1.2 eV gave ZnO the wrong strongest line. They grow fast as a gap narrows, so any error in the gap shows in them, and a laser of 2.33 eV that is near the real gap, or above it, gives other strengths, by resonance.", "A separate calculation of its harmonic spectrum, by frozen waves, found no imaginary mode at its own wavevectors.", "The remaining notes are on the crystal's structure and ground state.", "At its size, the gap in r²SCAN is typically 20 to 40% too narrow, by our tests, and can be under half the real one."]}, "run_times": {"this_property": ["r²SCAN DFPT Γ-point phonons, permittivity and Born charges with their ground state (12 atoms, 90 k-points, further k-points of its own for the field's response): 2.3 min on 16 vCPUs (AMD EPYC).", "r²SCAN DFPT Raman tensors and χ⁽²⁾ with their ground state (12 atoms, 45 k-points, 300-point k-mesh for the density and further k-points of its own for the field's response): 16 min on 16 vCPUs (AMD EPYC).", "Together these used 4.9 vCPU-hours."]}}